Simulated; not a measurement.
{"compound": "C20H44Cl2N4Si2", "formula": "C20H44Cl2N4Si2", "g_per_mol": 467.7, "smiles": "CC(C)(C)N1CCN(C(C)(C)C)[Si]1(Cl)[Si]1(Cl)N(C(C)(C)C)CCN1C(C)(C)C", "crystal": "The start is a measured structure (at 100 K, 2005, Journal of the American Chemical Society; COD 4100332). As it's used here, it's in P2_1/c and is made of molecules, with 4 C20H44Cl2N4Si2 in a primitive cell.", "method": "Plane-wave PAW DFT in VASP 6.6.1, at 520 eV, without spin–orbit coupling. rev-vdW-DF2 relaxed the crystal, with its cell and in its starting symmetry unless a mode at Γ proved clearly unstable, and the free molecule. r²SCAN-D4, r²SCAN+rVV10 and, in all but the dearest crystals, PBE0-D4 are single points on those structures. The compound is taken to stay this crystal and to evaporate whole: melting, other crystal forms, the loss of a ligand and decomposition weren't calculated, so a value doesn't show that it can be sublimed. Each molecule is in a cube that keeps it over 9 Å from its images, with a dipole correction. The crystal's k-mesh is 2×2×1 for its energies, in a primitive cell of 12.0×12.8×16.7 Å, and repeats over at least 10.5 Å for its relaxation. PBE0's exact exchange is cut off at 7 Å in both phases. No larger or smaller molecule was tried in the vapour. Its vibrations weren't calculated, so it has no vapour pressure, and the crystal's stability is untested.", "known_errors": ["In a check against measurements, rev-vdW-DF2 met our marks for enthalpies and temperatures, but missed our mark for changes between like compounds. They're mostly halides, carbonyls, cyclopentadienyls and β-diketonates, with no amide or alkoxide. Some vibrations, single points and gases' shapes were redone after its first scores.", "On 69 measured crystals the enthalpy's mean error was 13% in rev-vdW-DF2, 13% in r²SCAN-D4, 19% in r²SCAN+rVV10 and 11% in PBE0-D4, with biases of +8%, +3%, +17% and +3%. Part of that is the measurements', as two of one compound differ by 13% on average, in the 39 that have several. In rev-vdW-DF2 the change between 92 like pairs was off by 14 kJ/mol (81% of its mean size), with the right sign in 40 of the 53 changes of 10 kJ/mol or more.", "On 29, the kelvins at which a measured pressure is reached were off by 8%, 12%, 8% and 12%, in that order of methods, and the pressures by a mean 1.0, 1.6, 1.0 and 1.7 powers of ten. For the 16 metal-organics, hypothetical packings included, log10 of the calculated pressure over the measured one averaged +1.2, +1.9, +0.1 and +2.4, and 9 M(acac)3's entropies of sublimation were 12 to 20% too high, which r²SCAN+rVV10's high enthalpies offset.", "Hypothetical packings were off by 24% in 25 enthalpies and 15% in 6 temperatures, in rev-vdW-DF2. The worst temperature, ZrBr4's, was off by -44%.", "A second DFT program, our DFT code, repeated 44 early crystals' static energies on the same structures. It differed by a mean 1.5% in r²SCAN+rVV10, but was always lower in rev-vdW-DF2: by 4 to 7% for compounds with carbon, and by up to 18% for halides.", "In small crystals, 680 eV (six tested) or finer grids (five) moved the static energies by 0.6% at most. Another 3 Å on the least vacuum and the mesh's least repeat (eleven) moved them by up to 0.3%, or 2% in SbI3. A larger cell for the vibrations moved six crystals' entropies by up to 1.6%, and their lowest optical modes by up to 7%, but in 39 whose first cell had forces of over 0.04 eV/Å it moved the entropy by up to 6%, and in 17 of those a low mode by 10 to 58%. ", "For a random 30 early molecules of over 35 atoms, a longer search of the gas's shapes, from another seed, gained at most 0.6 kJ/mol (0.3% of the static energy). "], "spin": {"net_unpaired_electrons": "0", "about": "No other spin of the crystal's own molecule was calculated."}, "sublimation": [{"change": "C20H44Cl2N4Si2, crystal → C20H44Cl2N4Si2, gas", "static_energy_kJ_per_mol": {"rev-vdW-DF2": 145.0, "r²SCAN-D4": 123.9, "r²SCAN+rVV10": 147.3, "PBE0-D4": 116.7, "range": "30.6 kJ/mol, 23% of their mean size"}, "enthalpy_at_298_K_kJ_per_mol_guessed_as_2RT_less": {"rev-vdW-DF2": 140.0, "r²SCAN-D4": 118.9, "r²SCAN+rVV10": 142.4, "PBE0-D4": 111.8, "range": "30.6 kJ/mol, 24% of their mean size"}}], "parts_of_the_first_static_energy_kJ_per_mol": {"parting_the_rigid_molecules_in_rev-vdW-DF2": 148.6, "their_relaxing_in_the_gas_in_rev-vdW-DF2": -3.6, "the_D4_term_of_r²SCAN-D4": 89.8, "the_D4_term_of_PBE0-D4": 137.1}, "in_rev-vdW-DF2": {"mean_bonds_Å": {"measured": {"Si–Cl": 2.103, "Si–N": 1.714, "Si–Si": 2.417}, "relaxed_crystal": {"Si–Cl": 2.136, "Si–N": 1.73, "Si–Si": 2.419}, "gas": {"Si–Cl": 2.128, "Si–N": 1.733, "Si–Si": 2.417}}, "crystal": {"density_g_per_cm3": 1.22, "short_contacts_between_molecules_Å": {"H···H": 2.0, "Cl···H": 2.7, "C···H": 2.78}, "space_group": "P2_1/c", "hall_symbol": "-P 2ybc", "cell_Å_and_degrees": [11.969, 16.704, 16.782, 90.0, 130.652, 90.0], "fractional_sites": "Cl 0.7804 0.9774 0.2474; Cl 0.1150 0.7417 0.3848; Si 0.8241 0.8798 0.1883; Si 0.0861 0.8540 0.3134; N 0.7582 0.9014 0.0632; N 0.7017 0.8033 0.1506; N 0.2057 0.9247 0.4075; N 0.1680 0.8498 0.2582; C 0.7714 0.9551 0.9325; C 0.6642 0.0394 0.9921; C 0.9339 0.0093 0.1152; C 0.7142 0.6647 0.2069; C 0.7705 0.7809 0.3232; C 0.5139 0.7586 0.1601; C 0.1180 0.9188 0.5045; C 0.3730 0.9636 0.5952; C 0.1619 0.0524 0.4591; C 0.0035 0.7463 0.1275; C 0.1695 0.8223 0.1146; C 0.2760 0.7218 0.2589; C 0.6183 0.8583 0.9864; C 0.6239 0.7827 0.0404; C 0.2863 0.9610 0.3782; C 0.3057 0.8960 0.3241; C 0.7805 0.9754 0.0261; C 0.6760 0.7521 0.2093; C 0.2137 0.9650 0.4896; C 0.1554 0.7857 0.1916; H 0.8455 0.9050 0.9521; H 0.6585 0.9387 0.8622; H 0.8041 0.0073 0.9118; H 0.5514 0.0192 0.9261; H 0.6853 0.0940 0.9668; H 0.6698 0.0556 0.0582; H 0.9445 0.0261 0.1836; H 0.9525 0.0640 0.0886; H 0.0201 0.9653 0.1407; H 0.6433 0.6419 0.1257; H 0.6975 0.6257 0.2514; H 0.8300 0.6597 0.2417; H 0.8887 0.7792 0.3640; H 0.7525 0.7413 0.3666; H 0.7395 0.8421 0.3265; H 0.4874 0.8214 0.1614; H 0.4955 0.7227 0.2059; H 0.4360 0.7371 0.0784; H 0.1218 0.9481 0.5649; H 0.1587 0.8571 0.5301; H 0.0020 0.9170 0.4316; H 0.4137 0.9017 0.6178; H 0.3767 0.9905 0.6569; H 0.4484 0.9982 0.5921; H 0.2337 0.0870 0.4521; H 0.0484 0.0557 0.3836; H 0.1658 0.0814 0.5198; H 0.9887 0.7157 0.1783; H 0.9914 0.7010 0.0747; H 0.9158 0.7914 0.0797; H 0.0844 0.8684 0.0657; H 0.1550 0.7757 0.0622; H 0.2784 0.8495 0.1553; H 0.3867 0.7477 0.3026; H 0.2635 0.6738 0.2084; H 0.2691 0.6946 0.3153; H 0.6039 0.8417 0.9166; H 0.5224 0.8955 0.9594; H 0.5109 0.7623 0.0007; H 0.6807 0.7338 0.0340; H 0.3948 0.9827 0.4486; H 0.2265 0.0128 0.3249; H 0.3287 0.9237 0.2764; H 0.4017 0.8578 0.3845"}, "gas": {"C20H44Cl2N4Si2": {"search": "The learned potential OrbMol-v2 relaxed 32 shaken starts, with any groups turned, and no other isomer tried. DFT relaxed the shape that it has in the crystal's start, and the potential's lowest. They ended within 0.3 kJ/mol.", "dipole_D": 2.14, "structure_Å": "Cl -2.366 -1.011 -1.198; Cl 1.793 1.463 -1.643; Si -1.200 0.242 0.067; Si 1.119 -0.178 -0.467; N -1.587 -0.049 1.736; N -1.829 1.851 0.033; N 1.590 -1.663 -1.215; N 2.126 -0.376 0.936; C -1.328 -1.172 3.923; C -3.096 -1.954 2.319; C -0.667 -2.318 1.814; C -0.950 4.002 -0.829; C -1.680 2.181 -2.401; C -3.384 3.414 -1.089; C 0.512 -1.260 -3.390; C 2.509 -2.724 -3.253; C 0.323 -3.507 -2.280; C 1.442 1.706 2.029; C 2.781 0.025 3.285; C 3.855 1.356 1.444; C -2.477 1.027 2.201; C -2.116 2.281 1.408; C 2.350 -2.466 -0.247; C 3.059 -1.486 0.685; C -1.682 -1.353 2.436; C -1.949 2.852 -1.050; C 1.232 -2.287 -2.508; C 2.557 0.663 1.902; H -0.346 -0.686 4.029; H -2.076 -0.565 4.454; H -1.287 -2.153 4.421; H -3.852 -1.305 2.787; H -3.135 -2.929 2.831; H -3.371 -2.103 1.265; H -0.883 -2.499 0.748; H -0.709 -3.290 2.329; H 0.352 -1.912 1.905; H -1.122 4.497 0.140; H -1.058 4.764 -1.617; H 0.084 3.625 -0.851; H -0.690 1.701 -2.425; H -1.693 2.941 -3.197; H -2.448 1.428 -2.628; H -4.112 2.592 -1.162; H -3.503 4.066 -1.968; H -3.624 4.020 -0.202; H 0.178 -1.745 -4.320; H 1.182 -0.429 -3.655; H -0.382 -0.855 -2.894; H 3.203 -1.875 -3.347; H 2.247 -3.075 -4.263; H 3.029 -3.551 -2.747; H 0.819 -4.258 -1.644; H -0.617 -3.204 -1.796; H 0.079 -3.992 -3.239; H 1.249 2.210 1.067; H 1.734 2.482 2.755; H 0.511 1.231 2.373; H 1.885 -0.529 3.605; H 2.991 0.808 4.030; H 3.637 -0.666 3.286; H 4.691 0.643 1.375; H 4.144 2.133 2.169; H 3.718 1.829 0.461; H -2.342 1.212 3.280; H -3.545 0.777 2.028; H -2.963 2.985 1.431; H -1.247 2.791 1.871; H 3.099 -3.092 -0.758; H 1.692 -3.142 0.335; H 3.331 -1.993 1.626; H 3.995 -1.132 0.205"}}}, "run_times": ["r²SCAN single point on a molecule, to choose its spin, in VASP (72 atoms): 59 s on 32 vCPUs (Intel Xeon).", "rev-vdW-DF2 relaxation of a crystal and its cell in VASP (288 atoms): 712 s on 32 vCPUs (Intel Xeon).", "single points on a crystal, up to r²SCAN+rVV10, in VASP (288 atoms): 1,409 s on 32 vCPUs (Intel Xeon).", "single points on a crystal, up to PBE0, in VASP (288 atoms): 9,672 s on 32 vCPUs (AMD EPYC).", "rev-vdW-DF2 single point on a molecule in its crystal's shape, in VASP (72 atoms): 149 s on 32 vCPUs (Intel Xeon).", "a search of a molecule's shapes, with the learned potential OrbMol-v2 (72 atoms): 237 s on 8 vCPUs (AMD EPYC).", "rev-vdW-DF2 relaxation of a molecule in VASP, 2 runs (72 atoms): 398 to 614 s each on 32 vCPUs (AMD EPYC, Intel Xeon).", "single points on a molecule, up to r²SCAN+rVV10, in VASP (72 atoms): 330 s on 32 vCPUs (Intel Xeon).", "single points on a molecule, up to PBE0, in VASP (72 atoms): 205 s on 32 vCPUs (Intel Xeon)."]}